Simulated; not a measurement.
{"formula": "EuSi6", "space_group": "Cmcm", "property": "magnetic ordering temperature, exchange couplings and magnons", "method": {"name": "r²SCAN+U (U = 5.4 eV on Eu) linear response, with a classical Monte Carlo", "program": "The DFT code and UppASD 6.0.2"}, "notes": ["These values belong to the calculated collinear order, which may well not be the real one, and another order would have others.", "The spins are turned slightly, with all the electrons free to relax, and the energy is mapped on E = −Σ J e·e over pairs of unit vectors, so a positive J favours parallel spins.", "The model leaves out anisotropy, which can hold a collinear order against a small gain.", "The Curie–Weiss temperature is much rougher than an ordering temperature, and can have the wrong sign where couplings compete.", "A coupling's neighbours are the number of such pairs that an atom of its first site has, on average.", "The remaining notes are on the crystal's structure and ground state.", "r²SCAN puts Eu's filled 4f levels too high, which narrows the gap of a compound of divalent Eu or closes it, and its volume can be 5% too small.", "r²SCAN can choose the wrong magnetic order in a metal."], "caution": "Some of these results are doubtful; see the notes after them.", "values": {"curie_temperature_K": null, "mean_field_temperature_K": null, "curie_weiss_temperature_K": 13, "model_keeps_the_order": false, "magnon_bandwidth_meV": null, "mean_spins_with_what_they_induce_μB": {"Eu": 7.17}, "chief_couplings": [{"pair": "Eu–Eu", "distance_Å": 4.42, "neighbours": 2, "J_meV": -1.1}, {"pair": "Eu–Eu", "distance_Å": 5.58, "neighbours": 4, "J_meV": 1.09}, {"pair": "Eu–Eu", "distance_Å": 6.24, "neighbours": 4, "J_meV": -0.45}, {"pair": "Eu–Eu", "distance_Å": 7.39, "neighbours": 2, "J_meV": 0.55}, {"pair": "Eu–Eu", "distance_Å": 8.39, "neighbours": 4, "J_meV": -0.24}, {"pair": "Eu–Eu", "distance_Å": 8.84, "neighbours": 2, "J_meV": -0.17}, {"pair": "Eu–Eu", "distance_Å": 8.84, "neighbours": 4, "J_meV": 0.13}, {"pair": "Eu–Eu", "distance_Å": 12.02, "neighbours": 4, "J_meV": 0.21}]}, "structure": {"cell": {"a": 4.424, "b": 10.255, "c": 11.62}, "sites": [["Eu", "4c", 0, 0.2225, 0.25], ["Si", "8f", 0, 0.0593, 0.6485], ["Si", "8f", 0, 0.2536, 0.5389], ["Si", "8f", 0, 0.4772, 0.6016]], "relaxed_in": "r²SCAN", "starting_structure": "a calculated one from the Materials Project"}, "measured": ["The measured Néel temperature is 11.2 K, by magnetisation measurements (Wosylus et al., Solid State Sciences, 2006)."], "ground_state": {"method": "r²SCAN", "program": "dft", "energy_above_hull_meV_per_atom": 146, "magnetic_order": "ferromagnetic", "kind_of_order_is_decided_in_this_method": false}, "notes_on_the_results": {"notes": ["Europium's couplings are weak, so they can be sensitive to the PAW data, to the U, and to the orbitals on which that acts, which here are orthogonalised pseudo-atomic ones.", "In this calculation it is a metal.", "All of one atom's couplings add up to: Eu +3.33 meV. The model fades them out between 12 and 24 Å, and each sum is of the faded ones, though the chief couplings are given whole. Couplings that aren't listed change these sums markedly.", "Cooled in UppASD, the model ends in a spiral with a period of about 9.3 Å, 1.4 meV per spin below this order. That gain is 45.7% of the cooled state's energy. In that state the Eu–Eu pairs at 4.42 Å that are parallel in this order have a mean cosine of −0.22, and the Eu–Eu pairs at 6.24 Å that are parallel in this order have a mean cosine of −0.62.", "In a classical Monte Carlo (UppASD) the cooled state orders at 16 K, against 24 K in mean field. Since that state isn't the collinear order that was calculated, neither of its temperatures is given as a value. Couplings from small turns may not hold so far from the calculated order, so they suggest only that turning some spins would lower it.", "The response is on a k-mesh of 540 points, with a smearing of 0.1 eV.", "A metal's distant couplings converge slowly. In our test on 142 metals of up to 16 atoms, by the force theorem, a k-mesh 1.5 times as fine, with the couplings faded out by 36 Å, changed the mean-field temperature by a median 1%. It changed those stiffnesses and magnon speeds that we would give as values by a median 3%, and one in ten by over 14%, and it reversed the order's stability against small turns in 9 of the metals.", "The remaining notes are on the crystal's structure and ground state.", "The magnetic order is undecided, since the lowest states are too close to rank with confidence."]}, "run_times": {"this_property": ["r²SCAN+U single point (14 atoms, 72 k-points, spin-polarised, light settings): 19 s on 4 vCPUs (AMD EPYC).", "r²SCAN+U single point with exchange couplings (14 atoms, 540 k-points, spin-polarised): 16 min on 16 vCPUs (Intel Xeon).", "UppASD, classical Heisenberg Monte Carlo temperature scan with the model's ground state (2 spins and 450 couplings per cell, supercells of some thousands of spins): 5.4 min on 2 vCPUs (AMD EPYC).", "Together these used 4.3 vCPU-hours."]}}